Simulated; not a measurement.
{"formula": "ZrAsTe", "space_group": "Immm", "property": "plasma frequency and Fermi velocity", "method": {"name": "r²SCAN", "program": "The DFT code and BoltzTraP2 26.3.1", "known_error": "In our tests on 28 metals, its plasma frequencies missed the measured ones by 13% in the median and were mostly too high, most of all in the magnets Fe and FeSn, at 1.7 and 2.6 times the measured."}, "notes": ["BoltzTraP2 interpolated the bands from 4573 irreducible k-points. The sums over the Fermi surface are at 300 K, without spin–orbit coupling. The plasma frequency is Drude's, unscreened. All electrons are taken to have one mean free path λ, which isn't calculated. Correlations that make electrons heavier are left out."], "caution": "Some of these results are doubtful; see the notes after them.", "structure": {"cell": {"a": 3.776, "b": 5.709, "c": 13.434}, "sites": [["Zr", "4i", 0, 0, 0.375], ["As", "4g", 0, 0.2837, 0], ["Te", "4j", 0.5, 0, 0.2043]], "relaxed_in": "r²SCAN", "starting_structure": "a calculated one, made by putting other elements into a structure from the Materials Project or the Crystallography Open Database and relaxing it with the learned potential PET-OMat"}, "values": {"plasma_frequency_eV": 1.16, "rms_fermi_velocity_1e5_m_per_s": 3.17, "resistivity_times_mean_free_path_1e-16_ohm_m2": 126, "lowest_plasma_frequency_eV": 0.99, "highest_plasma_frequency_eV": 1.44, "resistivity_times_mean_free_path_along_best_axis_1e-16_ohm_m2": 89.2, "resistivity_times_mean_free_path_along_worst_axis_1e-16_ohm_m2": 173}, "ground_state": {"method": "r²SCAN", "program": "dft", "energy_above_hull_meV_per_atom": 0, "magnetic_order": "none"}, "notes_on_the_results": {"notes": ["The plasma frequency is 1.44 eV along a, 1.00 along c and 0.99 along b, with a root mean square of 1.16. On their own k-mesh, these sums have 0.12 states per eV and atom at the Fermi level.", "The resistivity times λ is 89.2 × 10⁻¹⁶ Ω m² along a, 146 along b and 173 along c, with a harmonic mean of 126.", "In this method it has few carriers, whose number rests on a slight overlap of the bands, so these figures are only rough.", "The remaining notes are on the crystal's structure and ground state.", "Spin–orbit coupling takes the ground state's density of states at the Fermi level from 0.12 to 0.09 per eV per atom."]}, "run_times": {"this_property": ["r²SCAN single point with band energies (6 atoms, 432 k-points, bands at 93 k-points): 18 s on 4 vCPUs (AMD EPYC).", "r²SCAN single point with band energies, 9 runs (6 atoms, 432 k-points): from 9 s (bands at 320 k-points) to 31 s (bands at 2,287 k-points) on 16 vCPUs (AMD EPYC), summing to 2.5 min.", "BoltzTraP2, band interpolation and Boltzmann transport, 4 runs (6 atoms): from 2 s (3 bands, 249 irreducible k-points) to 12 s (4 bands, 1,737 irreducible k-points) on 4 vCPUs (AMD EPYC), summing to 20 s.", "BoltzTraP2, band interpolation and Boltzmann transport (6 atoms, 4 bands, 4,573 irreducible k-points): 63 s on 32 vCPUs (Intel Xeon).", "Together these used 76 vCPU-minutes."]}}